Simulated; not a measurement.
{"material": "amorphous Al₀.₅Ga₀.₅O₁.₀₉N₀.₂₇ on 4H-SiC", "family": "amorphous insulators on GaN and silicon carbide", "design": {"channel": "4H-SiC", "host": "Al", "guest": "Ga", "share": 0.5, "nitrogen": 0.2}, "what": "one periodic stack of amorphous Al₀.₅Ga₀.₅O₁.₀₉N₀.₂₇ and 4H-SiC(0001), with two interfaces", "formula": "Al25Ga25C120H24N16O63Si120", "method": "Quenched from the melt with the learned potential PET-MAD, and partly relaxed in r²SCAN with the channel's inner planes held. The barriers use this stack's line-up, HSE06 edges for the channel, and dielectric-dependent PBE0 edges for the vibrating glass. The channel is two mirrored halves, whose backs are capped with hydrogen and face each other across a gap.", "check_against_measurements": {"summary": "Barriers for holes were compared with 18 photoemission values from three groups, mostly of simple oxides on GaN. A change of insulator within one group's values was 0.63 eV off, against 1.03 eV for predicting no change, but among the metal oxides alone it was hardly better than predicting no change. Barriers for electrons failed the same check (1.6 eV off, no better than no change), and oxynitrides, the interface's own dipole and the other properties are unchecked.", "properties": {"barrier for holes": {"bar": "missed, with an error in a change of 0.63 eV, where 0.5 was allowed and predicting no change gives 1.03", "least_change_taken_as_resolved": "0.65 eV"}}, "failed": {"barrier for electrons": "an error in a change of 1.63 eV, against a bar of 0.50 and 1.60 for predicting no change"}}, "known_limit": "Against 12 measured cases on GaN and SiC, ten of this method's conduction edges were within about 0.8 eV, as often high as low. MgO's was about 3 eV too low, and that of an oxide of Al and Ti 1.5 eV too high. So a change in the barrier for electrons between insulators was no better than predicting none.", "caveats": ["By our own rule, a cell is partly crystallised if its cations' strongest Bragg peak is over half a perfect crystal's. Glassy ones have 0.15 to 0.4 of it, and some lie between.", "The hybrid's gaps of these glasses can miss those of real films by about 2 eV either way. Silica's is 9.9 eV against a measured 8.9 (Afanas'ev and Stesmans, 2000), and MgO's barriers on GaN are 2.3 eV for holes and 0.1 for electrons, against a measured 1.2 and 2.8 (Supardan and colleagues, 2019)."], "against_photoemission": "This very pair wasn't compared. In the check's Al₂O₃ on 4H-SiC, the insulator's conduction edge over the channel's valence edge is 0.82 eV below one group's measured value, and the barrier for holes is 0.71 eV above one group's measured value. In the check's Al₂Hf₂O₇ on 4H-SiC, the insulator's conduction edge over the channel's valence edge is 0.24 eV below one group's measured value, and the barrier for holes is 1.01 eV above one group's measured value. Nitrogen moves the valence edge, and this design may miss by another amount.", "quench_ps": 14.4, "partly_crystallised": false, "strongest_bragg_peak_of_the_cations": 0.306, "barriers_ev": {"electrons": -0.347, "holes": 2.069}, "r2scan_gap_at_one_k_point_ev": 2.516, "largest_force_left_ev_angstrom": 0.183, "structure_from_learned_potential": {"lattice_angstrom": [[9.228, 5.328, 0.0], [-9.228, 5.328, 0.0], [0.0, 0.0, 45.123]], "sites_fractional": [["Si", 0.9998, 0.501, 0.6072], ["Si", 0.1636, 0.8364, 0.6087], ["Si", 0.9952, 0.9989, 0.6081], ["Si", 0.1648, 0.3323, 0.6079], ["Si", 0.3305, 0.6661, 0.6079], ["Si", 0.3352, 0.1674, 0.6074], ["Si", 0.4977, 0.5007, 0.606], ["Si", 0.6633, 0.8351, 0.6087], ["Si", 0.4948, 0.9971, 0.6076], ["Si", 0.6674, 0.334, 0.6078], ["Si", 0.8316, 0.6642, 0.6057], ["Si", 0.8295, 0.1648, 0.6081], ["C", 0.1657, 0.6698, 0.594], ["C", 0.3309, 0.9989, 0.5934], ["C", 0.1653, 0.1663, 0.5944], ["C", 0.3289, 0.4992, 0.5932], ["C", 0.4969, 0.8318, 0.5939], ["C", 0.501, 0.3343, 0.5934], ["C", 0.666, 0.6694, 0.5936], ["C", 0.8301, 0.9995, 0.5936], ["C", 0.6628, 0.1649, 0.5941], ["C", 0.8325, 0.4984, 0.5928], ["C", 0.998, 0.8339, 0.5935], ["C", 0.9981, 0.3321, 0.5939], ["Si", 0.1667, 0.6677, 0.5519], ["Si", 0.3327, 0.9995, 0.5517], ["Si", 0.1663, 0.1667, 0.552], ["Si", 0.332, 0.4997, 0.5516], ["Si", 0.4995, 0.8331, 0.5518], ["Si", 0.5003, 0.3332, 0.5516], ["Si", 0.6667, 0.6678, 0.5516], ["Si", 0.8327, 0.9997, 0.5519], ["Si", 0.6659, 0.1663, 0.5519], ["Si", 0.8331, 0.4994, 0.5513], ["Si", 0.0, 0.8336, 0.5517], ["Si", 0.9998, 0.3329, 0.5519], ["C", 0.1667, 0.5, 0.5377], ["C", 0.3333, 0.8333, 0.5377], ["C", 0.1667, 1.0, 0.5377], ["C", 0.3333, 0.3333, 0.5377], ["C", 0.5, 0.6667, 0.5377], ["C", 0.5, 0.1667, 0.5377], ["C", 0.6667, 0.5, 0.5377], ["C", 0.8333, 0.8333, 0.5377], ["C", 0.6667, 1.0, 0.5377], ["C", 0.8333, 0.3333, 0.5377], ["C", 0.0, 0.6667, 0.5377], ["C", 0.0, 0.1667, 0.5377], ["Si", 0.1667, 0.5, 0.4957], ["Si", 0.3333, 0.8333, 0.4957], ["Si", 0.1667, 1.0, 0.4957], ["Si", 0.3333, 0.3333, 0.4957], ["Si", 0.5, 0.6667, 0.4957], ["Si", 0.5, 0.1667, 0.4957], ["Si", 0.6667, 0.5, 0.4957], ["Si", 0.8333, 0.8333, 0.4957], ["Si", 0.6667, 1.0, 0.4957], ["Si", 0.8333, 0.3333, 0.4957], ["Si", 0.0, 0.6667, 0.4957], ["Si", 0.0, 0.1667, 0.4957], ["C", 0.1667, 0.6667, 0.4817], ["C", 0.3333, 0.0, 0.4817], ["C", 0.1667, 0.1667, 0.4817], ["C", 0.3333, 0.5, 0.4817], ["C", 0.5, 0.8333, 0.4817], ["C", 0.5, 0.3333, 0.4817], ["C", 0.6667, 0.6667, 0.4817], ["C", 0.8333, 0.0, 0.4817], ["C", 0.6667, 0.1667, 0.4817], ["C", 0.8333, 0.5, 0.4817], ["C", 0.0, 0.8333, 0.4817], ["C", 0.0, 0.3333, 0.4817], ["Si", 0.1667, 0.6667, 0.4399], ["Si", 0.3333, 0.0, 0.4399], ["Si", 0.1667, 0.1667, 0.4399], ["Si", 0.3333, 0.5, 0.4399], ["Si", 0.5, 0.8333, 0.4399], ["Si", 0.5, 0.3333, 0.4399], ["Si", 0.6667, 0.6667, 0.4399], ["Si", 0.8333, 0.0, 0.4399], ["Si", 0.6667, 0.1667, 0.4399], ["Si", 0.8333, 0.5, 0.4399], ["Si", 0.0, 0.8333, 0.4399], ["Si", 0.0, 0.3333, 0.4399], ["C", 1.0, 0.5, 0.4261], ["C", 0.1667, 0.8333, 0.4261], ["C", 0.0, 0.0, 0.4261], ["C", 0.1667, 0.3333, 0.4261], ["C", 0.3333, 0.6667, 0.4261], ["C", 0.3333, 0.1667, 0.4261], ["C", 0.5, 0.5, 0.4261], ["C", 0.6667, 0.8333, 0.4261], ["C", 0.5, 1.0, 0.4261], ["C", 0.6667, 0.3333, 0.4261], ["C", 0.8333, 0.6667, 0.4261], ["C", 0.8333, 0.1667, 0.4261], ["Si", 1.0, 0.5, 0.3841], ["Si", 0.1667, 0.8333, 0.3841], ["Si", 0.0, 0.0, 0.3841], ["Si", 0.1667, 0.3333, 0.3841], ["Si", 0.3333, 0.6667, 0.3841], ["Si", 0.3333, 0.1667, 0.3841], ["Si", 0.5, 0.5, 0.3841], ["Si", 0.6667, 0.8333, 0.3841], ["Si", 0.5, 1.0, 0.3841], ["Si", 0.6667, 0.3333, 0.3841], ["Si", 0.8333, 0.6667, 0.3841], ["Si", 0.8333, 0.1667, 0.3841], ["C", 0.1667, 0.6667, 0.3701], ["C", 0.3333, 0.0, 0.3701], ["C", 0.1667, 0.1667, 0.3701], ["C", 0.3333, 0.5, 0.3701], ["C", 0.5, 0.8333, 0.3701], ["C", 0.5, 0.3333, 0.3701], ["C", 0.6667, 0.6667, 0.3701], ["C", 0.8333, 0.0, 0.3701], ["C", 0.6667, 0.1667, 0.3701], ["C", 0.8333, 0.5, 0.3701], ["C", 0.0, 0.8333, 0.3701], ["C", 0.0, 0.3333, 0.3701], ["H", 0.1667, 0.6667, 0.3464], ["H", 0.3333, 0.0, 0.3464], ["H", 0.1667, 0.1667, 0.3464], ["H", 0.3333, 0.5, 0.3464], ["H", 0.5, 0.8333, 0.3464], ["H", 0.5, 0.3333, 0.3464], ["H", 0.6667, 0.6667, 0.3464], ["H", 0.8333, 0.0, 0.3464], ["H", 0.6667, 0.1667, 0.3464], ["H", 0.8333, 0.5, 0.3464], ["H", 0.0, 0.8333, 0.3464], ["H", 0.0, 0.3333, 0.3464], ["Si", 1.0, 0.5036, 0.9998], ["Si", 0.1676, 0.8383, 0.999], ["Si", 0.9992, 0.0009, 0.0001], ["Si", 0.1705, 0.3344, 0.9981], ["Si", 0.3318, 0.671, 0.0023], ["Si", 0.3316, 0.171, 0.9985], ["Si", 0.5027, 0.5102, 0.0011], ["Si", 0.6666, 0.8381, 0.0014], ["Si", 0.5026, 0.0089, 0.9991], ["Si", 0.6671, 0.3372, 0.9994], ["Si", 0.8349, 0.6706, 0.9998], ["Si", 0.835, 0.1702, 0.9993], ["C", 0.1651, 0.67, 0.0141], ["C", 0.3345, 0.0052, 0.0129], ["C", 0.1669, 0.1693, 0.0139], ["C", 0.3326, 0.5029, 0.0141], ["C", 0.4994, 0.839, 0.0142], ["C", 0.5007, 0.3385, 0.0127], ["C", 0.6694, 0.6725, 0.0143], ["C", 0.833, 0.0028, 0.0141], ["C", 0.6684, 0.1721, 0.0138], ["C", 0.833, 0.5017, 0.0138], ["C", 0.0009, 0.8353, 0.0139], ["C", 0.0038, 0.3373, 0.0127], ["Si", 0.1659, 0.6671, 0.0559], ["Si", 0.3334, 0.0011, 0.0552], ["Si", 0.1669, 0.1674, 0.0555], ["Si", 0.3326, 0.4998, 0.0559], ["Si", 0.5, 0.8348, 0.056], ["Si", 0.5, 0.3338, 0.0553], ["Si", 0.6675, 0.6678, 0.056], ["Si", 0.8335, 0.0006, 0.0558], ["Si", 0.6669, 0.1677, 0.0556], ["Si", 0.8331, 0.4997, 0.0557], ["Si", 0.0004, 0.8336, 0.0556], ["Si", 0.0009, 0.3339, 0.0551], ["C", 0.1667, 0.5, 0.0696], ["C", 0.3333, 0.8333, 0.0696], ["C", 0.1667, 1.0, 0.0696], ["C", 0.3333, 0.3333, 0.0696], ["C", 0.5, 0.6667, 0.0696], ["C", 0.5, 0.1667, 0.0696], ["C", 0.6667, 0.5, 0.0696], ["C", 0.8333, 0.8333, 0.0696], ["C", 0.6667, 1.0, 0.0696], ["C", 0.8333, 0.3333, 0.0696], ["C", 0.0, 0.6667, 0.0696], ["C", 0.0, 0.1667, 0.0696], ["Si", 0.1667, 0.5, 0.1116], ["Si", 0.3333, 0.8333, 0.1116], ["Si", 0.1667, 1.0, 0.1116], ["Si", 0.3333, 0.3333, 0.1116], ["Si", 0.5, 0.6667, 0.1116], ["Si", 0.5, 0.1667, 0.1116], ["Si", 0.6667, 0.5, 0.1116], ["Si", 0.8333, 0.8333, 0.1116], ["Si", 0.6667, 1.0, 0.1116], ["Si", 0.8333, 0.3333, 0.1116], ["Si", 0.0, 0.6667, 0.1116], ["Si", 0.0, 0.1667, 0.1116], ["C", 0.1667, 0.6667, 0.1256], ["C", 0.3333, 0.0, 0.1256], ["C", 0.1667, 0.1667, 0.1256], ["C", 0.3333, 0.5, 0.1256], ["C", 0.5, 0.8333, 0.1256], ["C", 0.5, 0.3333, 0.1256], ["C", 0.6667, 0.6667, 0.1256], ["C", 0.8333, 0.0, 0.1256], ["C", 0.6667, 0.1667, 0.1256], ["C", 0.8333, 0.5, 0.1256], ["C", 0.0, 0.8333, 0.1256], ["C", 0.0, 0.3333, 0.1256], ["Si", 0.1667, 0.6667, 0.1674], ["Si", 0.3333, 0.0, 0.1674], ["Si", 0.1667, 0.1667, 0.1674], ["Si", 0.3333, 0.5, 0.1674], ["Si", 0.5, 0.8333, 0.1674], ["Si", 0.5, 0.3333, 0.1674], ["Si", 0.6667, 0.6667, 0.1674], ["Si", 0.8333, 0.0, 0.1674], ["Si", 0.6667, 0.1667, 0.1674], ["Si", 0.8333, 0.5, 0.1674], ["Si", 0.0, 0.8333, 0.1674], ["Si", 0.0, 0.3333, 0.1674], ["C", 1.0, 0.5, 0.1812], ["C", 0.1667, 0.8333, 0.1812], ["C", 0.0, 0.0, 0.1812], ["C", 0.1667, 0.3333, 0.1812], ["C", 0.3333, 0.6667, 0.1812], ["C", 0.3333, 0.1667, 0.1812], ["C", 0.5, 0.5, 0.1812], ["C", 0.6667, 0.8333, 0.1812], ["C", 0.5, 1.0, 0.1812], ["C", 0.6667, 0.3333, 0.1812], ["C", 0.8333, 0.6667, 0.1812], ["C", 0.8333, 0.1667, 0.1812], ["Si", 1.0, 0.5, 0.2232], ["Si", 0.1667, 0.8333, 0.2232], ["Si", 0.0, 0.0, 0.2232], ["Si", 0.1667, 0.3333, 0.2232], ["Si", 0.3333, 0.6667, 0.2232], ["Si", 0.3333, 0.1667, 0.2232], ["Si", 0.5, 0.5, 0.2232], ["Si", 0.6667, 0.8333, 0.2232], ["Si", 0.5, 1.0, 0.2232], ["Si", 0.6667, 0.3333, 0.2232], ["Si", 0.8333, 0.6667, 0.2232], ["Si", 0.8333, 0.1667, 0.2232], ["C", 0.1667, 0.6667, 0.2372], ["C", 0.3333, 0.0, 0.2372], ["C", 0.1667, 0.1667, 0.2372], ["C", 0.3333, 0.5, 0.2372], ["C", 0.5, 0.8333, 0.2372], ["C", 0.5, 0.3333, 0.2372], ["C", 0.6667, 0.6667, 0.2372], ["C", 0.8333, 0.0, 0.2372], ["C", 0.6667, 0.1667, 0.2372], ["C", 0.8333, 0.5, 0.2372], ["C", 0.0, 0.8333, 0.2372], ["C", 0.0, 0.3333, 0.2372], ["H", 0.1667, 0.6667, 0.2609], ["H", 0.3333, 0.0, 0.2609], ["H", 0.1667, 0.1667, 0.2609], ["H", 0.3333, 0.5, 0.2609], ["H", 0.5, 0.8333, 0.2609], ["H", 0.5, 0.3333, 0.2609], ["H", 0.6667, 0.6667, 0.2609], ["H", 0.8333, 0.0, 0.2609], ["H", 0.6667, 0.1667, 0.2609], ["H", 0.8333, 0.5, 0.2609], ["H", 0.0, 0.8333, 0.2609], ["H", 0.0, 0.3333, 0.2609], ["Ga", 0.9632, 0.1662, 0.7333], ["O", 0.5496, 0.8661, 0.8028], ["Al", 0.1099, 0.1978, 0.8363], ["N", 0.9938, 0.3399, 0.7492], ["Ga", 0.9686, 0.8202, 0.6661], ["Ga", 0.4073, 0.2746, 0.702], ["O", 0.6022, 0.598, 0.7417], ["Ga", 0.8952, 0.9286, 0.7655], ["N", 0.0799, 0.0959, 0.7553], ["O", 0.5201, 0.0305, 0.9626], ["O", 0.8419, 0.5361, 0.9069], ["Ga", 0.3284, 0.0062, 0.6683], ["N", 0.7168, 0.3597, 0.7462], ["O", 0.0025, 0.998, 0.9645], ["O", 0.0614, 0.0071, 0.8411], ["Al", 0.6361, 0.5142, 0.8317], ["O", 0.7522, 0.2919, 0.8598], ["N", 0.2282, 0.09, 0.693], ["O", 0.3238, 0.6588, 0.6448], ["O", 0.0557, 0.594, 0.754], ["O", 0.539, 0.3732, 0.8579], ["N", 0.9811, 0.9934, 0.6464], ["Ga", 0.897, 0.4236, 0.8841], ["O", 0.2638, 0.7789, 0.8424], ["Al", 0.8253, 0.5102, 0.9464], ["O", 0.7226, 0.72, 0.907], ["O", 0.7364, 0.1611, 0.7962], ["O", 0.529, 0.8505, 0.9189], ["Ga", 0.7808, 0.6838, 0.7152], ["O", 0.1492, 0.5126, 0.6987], ["Al", 0.3748, 0.3977, 0.9404], ["Ga", 0.3143, 0.4771, 0.8219], ["Ga", 0.5394, 0.1998, 0.8681], ["O", 0.6889, 0.3425, 0.6442], ["O", 0.8282, 0.868, 0.8036], ["O", 0.5286, 0.0318, 0.8534], ["Al", 0.8429, 0.6906, 0.8869], ["O", 0.498, 0.5368, 0.9647], ["O", 0.5138, 0.5814, 0.8211], ["Ga", 0.954, 0.1631, 0.8905], ["O", 0.3844, 0.4323, 0.6986], ["O", 0.5484, 0.1258, 0.9059], ["O", 0.8324, 0.8471, 0.6921], ["O", 0.3224, 0.1264, 0.8699], ["Al", 0.6426, 0.9997, 0.7751], ["Ga", 0.4853, 0.1824, 0.939], ["O", 0.5121, 0.0012, 0.7502], ["N", 0.9973, 0.5072, 0.96], ["O", 0.022, 0.5691, 0.8582], ["O", 0.6675, 0.0139, 0.6877], ["O", 0.0534, 0.8196, 0.8838], ["O", 0.6573, 0.4509, 0.7989], ["O", 0.8304, 0.6559, 0.9641], ["O", 0.159, 0.8532, 0.6457], ["N", 0.3956, 0.5536, 0.9138], ["Al", 0.4258, 0.5797, 0.7277], ["O", 0.0126, 0.5054, 0.6433], ["O", 0.1631, 0.3378, 0.6458], ["O", 0.9682, 0.1442, 0.6933], ["N", 0.0944, 0.1171, 0.9033], ["Ga", 0.6974, 0.1937, 0.672], ["N", 0.3286, 0.1831, 0.96], ["O", 0.647, 0.8355, 0.9648], ["Al", 0.1628, 0.5062, 0.6612], ["Ga", 0.2174, 0.4808, 0.8934], ["Ga", 0.6525, 0.782, 0.8267], ["Ga", 0.2005, 0.0451, 0.7333], ["Ga", 0.0793, 0.6034, 0.8181], ["O", 0.0368, 0.7505, 0.8028], ["O", 0.1741, 0.8319, 0.9629], ["Al", 0.83, 0.2521, 0.8289], ["Ga", 0.1211, 0.1566, 0.669], ["Ga", 0.9762, 0.4535, 0.717], ["O", 0.4816, 0.9863, 0.6445], ["O", 0.2242, 0.2827, 0.8052], ["N", 0.0144, 0.3592, 0.9032], ["N", 0.5619, 0.8138, 0.8603], ["O", 0.3408, 0.1634, 0.6432], ["N", 0.7909, 0.6837, 0.8474], ["O", 0.9374, 0.6667, 0.694], ["O", 0.2068, 0.6721, 0.9054], ["N", 0.8383, 0.1716, 0.9617], ["O", 0.2157, 0.5574, 0.8014], ["Al", 0.2541, 0.2674, 0.7668], ["O", 0.6535, 0.8465, 0.6453], ["Al", 0.8151, 0.9915, 0.6709], ["Ga", 0.8422, 0.3425, 0.772], ["O", 0.4444, 0.3259, 0.9138], ["Al", 0.9413, 0.8224, 0.8253], ["Al", 0.3713, 0.3117, 0.8779], ["O", 0.5221, 0.1829, 0.6945], ["Al", 0.1363, 0.0116, 0.8777], ["N", 0.2489, 0.3748, 0.8597], ["Al", 0.8059, 0.5075, 0.6696], ["Al", 0.1829, 0.5228, 0.7603], ["Al", 0.1382, 0.1325, 0.9437], ["Al", 0.4514, 0.8633, 0.8354], ["O", 0.4934, 0.5042, 0.641], ["O", 0.3307, 0.6755, 0.9651], ["O", 0.2129, 0.8848, 0.7461], ["O", 0.782, 0.0022, 0.7523], ["Ga", 0.1712, 0.6783, 0.9452], ["O", 0.8306, 0.373, 0.6895], ["O", 0.9428, 0.1891, 0.8455], ["Ga", 0.6084, 0.4431, 0.761], ["N", 0.1754, 0.3252, 0.9584], ["Ga", 0.0016, 0.3338, 0.9458], ["Ga", 0.6859, 0.0136, 0.9429], ["Ga", 0.5526, 0.1849, 0.7366], ["Al", 0.154, 0.7316, 0.8745], ["Al", 0.0478, 0.7474, 0.7624], ["O", 0.9234, 0.419, 0.809], ["O", 0.5052, 0.7013, 0.6942], ["Al", 0.5056, 0.8519, 0.6726], ["O", 0.765, 0.0591, 0.9018], ["N", 0.3976, 0.2371, 0.7467], ["Al", 0.486, 0.6978, 0.9447], ["O", 0.3443, 0.6861, 0.7438], ["O", 0.9038, 0.7714, 0.75], ["O", 0.2985, 0.4424, 0.7551], ["O", 0.8403, 0.6546, 0.642], ["O", 0.6634, 0.5267, 0.6885], ["Al", 0.5286, 0.5655, 0.6759], ["Ga", 0.5589, 0.6963, 0.8907], ["Al", 0.5873, 0.9764, 0.8873], ["O", 0.3661, 0.8752, 0.6934], ["O", 0.6682, 0.3472, 0.9613], ["O", 0.8189, 0.1532, 0.6443], ["Al", 0.3545, 0.8488, 0.732]]}, "structure_after_r2scan": {"lattice_angstrom": [[9.228, 5.328, 0.0], [-9.228, 5.328, 0.0], [0.0, 0.0, 45.123]], "sites_fractional": [["Si", 0.0003, 0.5007, 0.6071], ["Si", 0.1669, 0.8359, 0.6079], ["Si", 0.9954, 0.9974, 0.6074], ["Si", 0.166, 0.3324, 0.6069], ["Si", 0.3343, 0.667, 0.6074], ["Si", 0.3327, 0.17, 0.6073], ["Si", 0.5002, 0.5001, 0.6063], ["Si", 0.6641, 0.8329, 0.6086], ["Si", 0.498, 0.0022, 0.6076], ["Si", 0.6698, 0.3338, 0.6078], ["Si", 0.834, 0.6639, 0.606], ["Si", 0.8305, 0.1629, 0.608], ["C", 0.1675, 0.6686, 0.594], ["C", 0.3326, 0.0017, 0.5938], ["C", 0.164, 0.1657, 0.5935], ["C", 0.3321, 0.4997, 0.5931], ["C", 0.499, 0.8345, 0.5944], ["C", 0.5019, 0.3334, 0.5937], ["C", 0.6677, 0.6684, 0.5937], ["C", 0.8304, 0.9978, 0.5935], ["C", 0.6658, 0.1658, 0.5939], ["C", 0.8339, 0.4984, 0.5928], ["C", 0.0, 0.8334, 0.5934], ["C", 0.9983, 0.332, 0.594], ["Si", 0.1668, 0.6672, 0.5518], ["Si", 0.3332, 0.0002, 0.5517], ["Si", 0.1659, 0.1665, 0.5516], ["Si", 0.3327, 0.4998, 0.5515], ["Si", 0.4999, 0.8335, 0.5519], ["Si", 0.5006, 0.333, 0.5517], ["Si", 0.6671, 0.6675, 0.5517], ["Si", 0.8326, 0.9993, 0.5517], ["Si", 0.6664, 0.1664, 0.5518], ["Si", 0.8333, 0.4993, 0.5513], ["Si", 0.0002, 0.8335, 0.5516], ["Si", 0.9994, 0.3328, 0.5518], ["C", 0.1667, 0.5, 0.5377], ["C", 0.3333, 0.8333, 0.5377], ["C", 0.1667, 1.0, 0.5377], ["C", 0.3333, 0.3333, 0.5377], ["C", 0.5, 0.6667, 0.5377], ["C", 0.5, 0.1667, 0.5377], ["C", 0.6667, 0.5, 0.5377], ["C", 0.8333, 0.8333, 0.5377], ["C", 0.6667, 1.0, 0.5377], ["C", 0.8333, 0.3333, 0.5377], ["C", 0.0, 0.6667, 0.5377], ["C", 0.0, 0.1667, 0.5377], ["Si", 0.1667, 0.5, 0.4957], ["Si", 0.3333, 0.8333, 0.4957], ["Si", 0.1667, 1.0, 0.4957], ["Si", 0.3333, 0.3333, 0.4957], ["Si", 0.5, 0.6667, 0.4957], ["Si", 0.5, 0.1667, 0.4957], ["Si", 0.6667, 0.5, 0.4957], ["Si", 0.8333, 0.8333, 0.4957], ["Si", 0.6667, 1.0, 0.4957], ["Si", 0.8333, 0.3333, 0.4957], ["Si", 0.0, 0.6667, 0.4957], ["Si", 0.0, 0.1667, 0.4957], ["C", 0.1667, 0.6667, 0.4817], ["C", 0.3333, 0.0, 0.4817], ["C", 0.1667, 0.1667, 0.4817], ["C", 0.3333, 0.5, 0.4817], ["C", 0.5, 0.8333, 0.4817], ["C", 0.5, 0.3333, 0.4817], ["C", 0.6667, 0.6667, 0.4817], ["C", 0.8333, 0.0, 0.4817], ["C", 0.6667, 0.1667, 0.4817], ["C", 0.8333, 0.5, 0.4817], ["C", 0.0, 0.8333, 0.4817], ["C", 0.0, 0.3333, 0.4817], ["Si", 0.1667, 0.6667, 0.4399], ["Si", 0.3333, 0.0, 0.4399], ["Si", 0.1667, 0.1667, 0.4399], ["Si", 0.3333, 0.5, 0.4399], ["Si", 0.5, 0.8333, 0.4399], ["Si", 0.5, 0.3333, 0.4399], ["Si", 0.6667, 0.6667, 0.4399], ["Si", 0.8333, 0.0, 0.4399], ["Si", 0.6667, 0.1667, 0.4399], ["Si", 0.8333, 0.5, 0.4399], ["Si", 0.0, 0.8333, 0.4399], ["Si", 0.0, 0.3333, 0.4399], ["C", 1.0, 0.5, 0.4261], ["C", 0.1667, 0.8333, 0.4261], ["C", 0.0, 0.0, 0.4261], ["C", 0.1667, 0.3333, 0.4261], ["C", 0.3333, 0.6667, 0.4261], ["C", 0.3333, 0.1667, 0.4261], ["C", 0.5, 0.5, 0.4261], ["C", 0.6667, 0.8333, 0.4261], ["C", 0.5, 1.0, 0.4261], ["C", 0.6667, 0.3333, 0.4261], ["C", 0.8333, 0.6667, 0.4261], ["C", 0.8333, 0.1667, 0.4261], ["Si", 1.0, 0.5, 0.3841], ["Si", 0.1667, 0.8333, 0.3841], ["Si", 0.0, 0.0, 0.3841], ["Si", 0.1667, 0.3333, 0.3841], ["Si", 0.3333, 0.6667, 0.3841], ["Si", 0.3333, 0.1667, 0.3841], ["Si", 0.5, 0.5, 0.3841], ["Si", 0.6667, 0.8333, 0.3841], ["Si", 0.5, 1.0, 0.3841], ["Si", 0.6667, 0.3333, 0.3841], ["Si", 0.8333, 0.6667, 0.3841], ["Si", 0.8333, 0.1667, 0.3841], ["C", 0.1667, 0.6667, 0.3701], ["C", 0.3333, 0.0, 0.3701], ["C", 0.1667, 0.1667, 0.3701], ["C", 0.3333, 0.5, 0.3701], ["C", 0.5, 0.8333, 0.3701], ["C", 0.5, 0.3333, 0.3701], ["C", 0.6667, 0.6667, 0.3701], ["C", 0.8333, 0.0, 0.3701], ["C", 0.6667, 0.1667, 0.3701], ["C", 0.8333, 0.5, 0.3701], ["C", 0.0, 0.8333, 0.3701], ["C", 0.0, 0.3333, 0.3701], ["H", 0.1667, 0.6667, 0.3464], ["H", 0.3333, 0.0, 0.3464], ["H", 0.1667, 0.1667, 0.3464], ["H", 0.3333, 0.5, 0.3464], ["H", 0.5, 0.8333, 0.3464], ["H", 0.5, 0.3333, 0.3464], ["H", 0.6667, 0.6667, 0.3464], ["H", 0.8333, 0.0, 0.3464], ["H", 0.6667, 0.1667, 0.3464], ["H", 0.8333, 0.5, 0.3464], ["H", 0.0, 0.8333, 0.3464], ["H", 0.0, 0.3333, 0.3464], ["Si", 0.0003, 0.4985, 0.9998], ["Si", 0.1673, 0.8332, 0.9986], ["Si", 0.9978, 0.9957, 0.0004], ["Si", 0.1698, 0.3289, 0.9981], ["Si", 0.3321, 0.6668, 0.0021], ["Si", 0.3322, 0.1674, 0.9989], ["Si", 0.5028, 0.5062, 0.0013], ["Si", 0.6658, 0.8337, 0.0011], ["Si", 0.5012, 0.0035, 0.9997], ["Si", 0.6667, 0.3333, 0.0001], ["Si", 0.8352, 0.6658, 0.9994], ["Si", 0.8325, 0.1649, 0.9988], ["C", 0.1653, 0.666, 0.0139], ["C", 0.3333, 0.0009, 0.0129], ["C", 0.1664, 0.1648, 0.014], ["C", 0.3324, 0.499, 0.0141], ["C", 0.4988, 0.8348, 0.0143], ["C", 0.5005, 0.3353, 0.0131], ["C", 0.67, 0.669, 0.0141], ["C", 0.8322, 0.999, 0.0139], ["C", 0.6674, 0.1679, 0.0139], ["C", 0.8337, 0.498, 0.0138], ["C", 0.0007, 0.8311, 0.0137], ["C", 0.0026, 0.3321, 0.0125], ["Si", 0.1659, 0.6665, 0.0558], ["Si", 0.333, 0.0001, 0.0552], ["Si", 0.1667, 0.1665, 0.0556], ["Si", 0.3323, 0.499, 0.0559], ["Si", 0.4998, 0.8341, 0.056], ["Si", 0.5, 0.3334, 0.0555], ["Si", 0.6678, 0.6673, 0.0559], ["Si", 0.833, 0.9998, 0.0557], ["Si", 0.667, 0.167, 0.0556], ["Si", 0.8334, 0.4993, 0.0557], ["Si", 0.0002, 0.8327, 0.0555], ["Si", 0.0006, 0.3328, 0.0551], ["C", 0.1667, 0.5, 0.0696], ["C", 0.3333, 0.8333, 0.0696], ["C", 0.1667, 1.0, 0.0696], ["C", 0.3333, 0.3333, 0.0696], ["C", 0.5, 0.6667, 0.0696], ["C", 0.5, 0.1667, 0.0696], ["C", 0.6667, 0.5, 0.0696], ["C", 0.8333, 0.8333, 0.0696], ["C", 0.6667, 1.0, 0.0696], ["C", 0.8333, 0.3333, 0.0696], ["C", 0.0, 0.6667, 0.0696], ["C", 0.0, 0.1667, 0.0696], ["Si", 0.1667, 0.5, 0.1116], ["Si", 0.3333, 0.8333, 0.1116], ["Si", 0.1667, 1.0, 0.1116], ["Si", 0.3333, 0.3333, 0.1116], ["Si", 0.5, 0.6667, 0.1116], ["Si", 0.5, 0.1667, 0.1116], ["Si", 0.6667, 0.5, 0.1116], ["Si", 0.8333, 0.8333, 0.1116], ["Si", 0.6667, 1.0, 0.1116], ["Si", 0.8333, 0.3333, 0.1116], ["Si", 0.0, 0.6667, 0.1116], ["Si", 0.0, 0.1667, 0.1116], ["C", 0.1667, 0.6667, 0.1256], ["C", 0.3333, 0.0, 0.1256], ["C", 0.1667, 0.1667, 0.1256], ["C", 0.3333, 0.5, 0.1256], ["C", 0.5, 0.8333, 0.1256], ["C", 0.5, 0.3333, 0.1256], ["C", 0.6667, 0.6667, 0.1256], ["C", 0.8333, 0.0, 0.1256], ["C", 0.6667, 0.1667, 0.1256], ["C", 0.8333, 0.5, 0.1256], ["C", 0.0, 0.8333, 0.1256], ["C", 0.0, 0.3333, 0.1256], ["Si", 0.1667, 0.6667, 0.1674], ["Si", 0.3333, 0.0, 0.1674], ["Si", 0.1667, 0.1667, 0.1674], ["Si", 0.3333, 0.5, 0.1674], ["Si", 0.5, 0.8333, 0.1674], ["Si", 0.5, 0.3333, 0.1674], ["Si", 0.6667, 0.6667, 0.1674], ["Si", 0.8333, 0.0, 0.1674], ["Si", 0.6667, 0.1667, 0.1674], ["Si", 0.8333, 0.5, 0.1674], ["Si", 0.0, 0.8333, 0.1674], ["Si", 0.0, 0.3333, 0.1674], ["C", 1.0, 0.5, 0.1812], ["C", 0.1667, 0.8333, 0.1812], ["C", 0.0, 0.0, 0.1812], ["C", 0.1667, 0.3333, 0.1812], ["C", 0.3333, 0.6667, 0.1812], ["C", 0.3333, 0.1667, 0.1812], ["C", 0.5, 0.5, 0.1812], ["C", 0.6667, 0.8333, 0.1812], ["C", 0.5, 1.0, 0.1812], ["C", 0.6667, 0.3333, 0.1812], ["C", 0.8333, 0.6667, 0.1812], ["C", 0.8333, 0.1667, 0.1812], ["Si", 1.0, 0.5, 0.2232], ["Si", 0.1667, 0.8333, 0.2232], ["Si", 0.0, 0.0, 0.2232], ["Si", 0.1667, 0.3333, 0.2232], ["Si", 0.3333, 0.6667, 0.2232], ["Si", 0.3333, 0.1667, 0.2232], ["Si", 0.5, 0.5, 0.2232], ["Si", 0.6667, 0.8333, 0.2232], ["Si", 0.5, 1.0, 0.2232], ["Si", 0.6667, 0.3333, 0.2232], ["Si", 0.8333, 0.6667, 0.2232], ["Si", 0.8333, 0.1667, 0.2232], ["C", 0.1667, 0.6667, 0.2372], ["C", 0.3333, 0.0, 0.2372], ["C", 0.1667, 0.1667, 0.2372], ["C", 0.3333, 0.5, 0.2372], ["C", 0.5, 0.8333, 0.2372], ["C", 0.5, 0.3333, 0.2372], ["C", 0.6667, 0.6667, 0.2372], ["C", 0.8333, 0.0, 0.2372], ["C", 0.6667, 0.1667, 0.2372], ["C", 0.8333, 0.5, 0.2372], ["C", 0.0, 0.8333, 0.2372], ["C", 0.0, 0.3333, 0.2372], ["H", 0.1667, 0.6667, 0.2609], ["H", 0.3333, 0.0, 0.2609], ["H", 0.1667, 0.1667, 0.2609], ["H", 0.3333, 0.5, 0.2609], ["H", 0.5, 0.8333, 0.2609], ["H", 0.5, 0.3333, 0.2609], ["H", 0.6667, 0.6667, 0.2609], ["H", 0.8333, 0.0, 0.2609], ["H", 0.6667, 0.1667, 0.2609], ["H", 0.8333, 0.5, 0.2609], ["H", 0.0, 0.8333, 0.2609], ["H", 0.0, 0.3333, 0.2609], ["Ga", 0.9581, 0.1171, 0.7365], ["O", 0.5535, 0.8282, 0.8037], ["Al", 0.1169, 0.1698, 0.8377], ["N", 0.997, 0.3049, 0.7481], ["Ga", 0.9812, 0.8202, 0.6658], ["Ga", 0.397, 0.2305, 0.7048], ["O", 0.6083, 0.5728, 0.7427], ["Ga", 0.8917, 0.8827, 0.7676], ["N", 0.0742, 0.0489, 0.7559], ["O", 0.5154, 0.0227, 0.9632], ["O", 0.8459, 0.5123, 0.9067], ["Ga", 0.3321, 0.9723, 0.6707], ["N", 0.7095, 0.3203, 0.749], ["O", 0.0014, 0.9913, 0.9649], ["O", 0.0707, 0.9834, 0.8436], ["Al", 0.654, 0.4849, 0.8327], ["O", 0.7591, 0.2643, 0.8591], ["N", 0.2206, 0.0484, 0.6923], ["O", 0.3302, 0.6597, 0.6443], ["O", 0.0709, 0.5645, 0.769], ["O", 0.5439, 0.3347, 0.856], ["N", 0.985, 0.9914, 0.6461], ["Ga", 0.9023, 0.4013, 0.8832], ["O", 0.2722, 0.7503, 0.8421], ["Al", 0.8279, 0.499, 0.9467], ["O", 0.7258, 0.6931, 0.9085], ["O", 0.7386, 0.1239, 0.7963], ["O", 0.5269, 0.8372, 0.9188], ["Ga", 0.802, 0.6751, 0.713], ["O", 0.1581, 0.4861, 0.6966], ["Al", 0.3773, 0.3834, 0.9413], ["Ga", 0.3267, 0.4415, 0.8229], ["Ga", 0.5528, 0.1683, 0.8706], ["O", 0.6946, 0.339, 0.644], ["O", 0.8363, 0.8424, 0.8061], ["O", 0.5373, 0.9952, 0.8562], ["Al", 0.849, 0.6681, 0.8885], ["O", 0.498, 0.5283, 0.9649], ["O", 0.5254, 0.5409, 0.8202], ["Ga", 0.9612, 0.1405, 0.8915], ["O", 0.3962, 0.398, 0.6996], ["O", 0.5765, 0.1348, 0.9096], ["O", 0.8503, 0.8487, 0.6937], ["O", 0.3326, 0.0941, 0.8734], ["Al", 0.6422, 0.9618, 0.7761], ["Ga", 0.4934, 0.1813, 0.9401], ["O", 0.51, 0.9629, 0.7513], ["N", 0.9991, 0.4979, 0.9599], ["O", 0.0252, 0.5431, 0.8562], ["O", 0.6726, 0.9956, 0.6882], ["O", 0.0562, 0.7931, 0.8835], ["O", 0.7201, 0.4691, 0.7995], ["O", 0.8341, 0.6466, 0.9638], ["O", 0.1676, 0.8492, 0.645], ["N", 0.3945, 0.5364, 0.9146], ["Al", 0.429, 0.5421, 0.729], ["O", 0.0124, 0.5048, 0.6439], ["O", 0.1652, 0.3366, 0.6444], ["O", 0.9757, 0.151, 0.6951], ["N", 0.1044, 0.099, 0.9042], ["Ga", 0.6807, 0.1701, 0.6706], ["N", 0.3335, 0.1823, 0.9602], ["O", 0.6443, 0.8293, 0.9647], ["Al", 0.1721, 0.505, 0.6593], ["Ga", 0.2198, 0.4536, 0.8936], ["Ga", 0.6598, 0.7414, 0.8279], ["Ga", 0.1931, 0.9978, 0.7329], ["Ga", 0.083, 0.5661, 0.8152], ["O", 0.0448, 0.7369, 0.8055], ["O", 0.1745, 0.8243, 0.9624], ["Al", 0.8333, 0.2139, 0.8292], ["Ga", 0.1525, 0.1478, 0.6639], ["Ga", 0.9822, 0.341, 0.7067], ["O", 0.4933, 0.0095, 0.6449], ["O", 0.2299, 0.2442, 0.8059], ["N", 0.0179, 0.337, 0.9028], ["N", 0.5645, 0.7695, 0.8605], ["O", 0.3219, 0.1729, 0.6434], ["N", 0.7922, 0.6601, 0.8496], ["O", 0.9582, 0.6673, 0.692], ["O", 0.2025, 0.6493, 0.9054], ["N", 0.8327, 0.165, 0.961], ["O", 0.2296, 0.5176, 0.8032], ["Al", 0.2529, 0.2238, 0.7676], ["O", 0.6575, 0.8388, 0.6455], ["Al", 0.8278, 0.993, 0.6705], ["Ga", 0.8525, 0.3153, 0.7716], ["O", 0.4547, 0.3212, 0.9137], ["Al", 0.9505, 0.7993, 0.8285], ["Al", 0.3809, 0.281, 0.878], ["O", 0.5193, 0.1526, 0.6964], ["Al", 0.1447, 0.9871, 0.8801], ["N", 0.2586, 0.3447, 0.8606], ["Al", 0.8347, 0.4995, 0.6687], ["Al", 0.1856, 0.4842, 0.7624], ["Al", 0.1408, 0.1223, 0.9446], ["Al", 0.4573, 0.828, 0.8361], ["O", 0.4983, 0.503, 0.6414], ["O", 0.3303, 0.6679, 0.9648], ["O", 0.2061, 0.8359, 0.745], ["O", 0.7789, 0.9573, 0.7534], ["Ga", 0.1711, 0.6689, 0.9449], ["O", 0.8308, 0.3435, 0.6888], ["O", 0.9489, 0.1575, 0.8466], ["Ga", 0.6598, 0.4541, 0.7625], ["N", 0.1744, 0.315, 0.9584], ["Ga", 0.0016, 0.3229, 0.9458], ["Ga", 0.6748, 0.0098, 0.9421], ["Ga", 0.5433, 0.1501, 0.7404], ["Al", 0.1572, 0.7045, 0.873], ["Al", 0.0513, 0.7139, 0.7662], ["O", 0.9341, 0.3741, 0.8092], ["O", 0.5132, 0.6679, 0.6953], ["Al", 0.5217, 0.8212, 0.6755], ["O", 0.7721, 0.0338, 0.9016], ["N", 0.3746, 0.1728, 0.747], ["Al", 0.4852, 0.6887, 0.9447], ["O", 0.3423, 0.6447, 0.7437], ["O", 0.9007, 0.7247, 0.7514], ["O", 0.2959, 0.3979, 0.7546], ["O", 0.8501, 0.654, 0.642], ["O", 0.6863, 0.5153, 0.6886], ["Al", 0.5381, 0.5318, 0.6772], ["Ga", 0.5595, 0.6497, 0.8911], ["Al", 0.6037, 0.9285, 0.8855], ["O", 0.3754, 0.8426, 0.6937], ["O", 0.6687, 0.3419, 0.9622], ["O", 0.8181, 0.1435, 0.6443], ["Al", 0.3549, 0.8099, 0.7326]]}, "definitions": "The barrier for holes is the channel's valence edge less the insulator's, and that for electrons is the insulator's conduction edge less the channel's. By our own rule, the glass's valence edge passes over one filled level for every 20 anions, which in oxides usually puts it 0.2 to 0.7 eV under the highest, and with nitrogen can put it further. Its conduction edge passes over up to as many empty levels that are spread over fewer than ten atoms.", "run_times": ["r²SCAN and HSE06 on the channel's crystal (8 atoms): 8 s on 16 vCPUs (Intel Xeon).", "melt, quench and vibrations of the glass with PET-MAD, 6 runs (128 atoms): 2,276 to 3,330 s each on 4 vCPUs (AMD EPYC).", "r²SCAN relaxation of the glass in the DFT code, 6 runs (128 atoms): 139 to 602 s each on 16 vCPUs (AMD EPYC, Intel Xeon).", "levels of the glass in the DFT code, once with HSE06 and twice with dielectric-dependent PBE0, 6 runs (128 atoms): 248 to 465 s each on 16 vCPUs (AMD EPYC, Intel Xeon).", "melt and quench of the insulator on the channel with PET-MAD, 10 runs (297 atoms): 1,464 to 3,398 s each on 16 vCPUs (AMD EPYC).", "r²SCAN relaxation of the stack in the DFT code, 10 runs (393 atoms): 139 to 322 s each on 16 vCPUs (AMD EPYC, Intel Xeon)."]}